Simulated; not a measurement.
{"step": "CCCHCHCHO* + O* → CCCHCCHO* + OH*", "face": "Cu(111)", "about": "Part of a network of reactions for the thermal atomic layer deposition of Cu on itself. The slab was cut from the crystal at rev-vdW-DF2's lattice (a = 3.608 Å), and is 6.2 Å thick, with its lowest 50% of atoms held. In rev-vdW-DF2's tests of this slab with Cl, CO and an adatom, a finer k-mesh than the energies' moved an energy of adsorption by up to 0.02 eV (1.4%), a wider cell (where the site was the same) by 0.03 eV (2.2%), and more held layers by 0.04 eV (3.0%), where the percentages are of those energies' mean size.", "method": "Plane-wave PAW DFT in our DFT code. rev-vdW-DF2 made the structures and vibrations, from starts that learned potentials proposed, and r²SCAN+rVV10, optB88-vdW and RPBE are single points on those structures. optB88-vdW is close kin to rev-vdW-DF2, so their agreement shows little, and RPBE has no dispersion, so it binds large fragments too weakly. A star marks what is adsorbed. Each fragment is alone in its cell on a clean face, where a film that grows is crowded and rough. Energies are electronic, with no zero-point energy unless they say so. The slab is Cu64, with its lowest 32 atoms held, in a cell of 0.90 nm² by 22.5 Å, with a dipole correction. Its k-mesh is 2×2 shifted for structures and 4×4 shifted for energies, which are extrapolated from a Gaussian smearing of 0.2 eV. Each energy had a search for lower electronic states. rev-vdW-DF2's also tested for a magnet, and the other methods have spin only where it found one. Wavenumbers are with the slab held still, so by the reduced mass the stretch of a bond to one of its atoms is too low, by up to about half where that atom is much the lighter. Reactants and products are each at their lowest found, and apart, from runs that aren't among those timed here. Atoms count as bonded within 1.22 times the sum of their covalent radii plus 0.1 Å, and hollows of different stacking aren't told apart.", "search": "The learned potential PET-MAD began 18 scans and 40 guesses with the bonds half made, and refined the lowest, which it also tried at 24 other places. Another learned potential climbed from 32 copies of the lowest tops. DFT tried 4 of the lowest paths, and a lower one may exist. Moves between sites and conformers are taken to be faster than the step. One calculator jumped between all these structures, which is the likely cause of any warning on its trajectory's energy.", "known_errors": ["Against 15 barriers of small molecules on Ru, Rh, Ir and NiAl, derived from measurements (three are those of functionals that match molecular beams, one of them RPBE), the mean absolute error was 0.41 eV (46% of the mean size) in rev-vdW-DF2, 0.50 (55%) in r²SCAN+rVV10, 0.35 (39%) in optB88-vdW and 0.16 (18%) in RPBE. On average rev-vdW-DF2 put the 7 from the gas 0.56 eV (77%) too low, the 5 splittings on the surface 0.29 eV (31%) too low and the 3 recombinations 0.28 eV (22%) too high. In rev-vdW-DF2, 29 differences between them of over 0.2 eV (0.87 on average) were 58% off, and 86% had the right sign. So rev-vdW-DF2 missed our pass mark (0.2 eV and 25%, with differences under 50% off and 85% right in sign). RPBE met it. Trends between faces are barely tested. No measured case had a halogen, a precursor or a large ligand, or was on Mo or a silicide.", "A random 162 steps were searched again on PET-MAD alone, about three times as hard and from another seed. In rev-vdW-DF2 its top was over 0.1 eV lower (about 14% of a typical barrier) in 24, and that much higher in 11. Only 10 of the lower ones were converged saddles that lead to the products, and those were at most 0.5 eV lower.", "As a test of the program alone, VASP made r²SCAN+rVV10 single points on the same structures for 1099 steps of smaller fragments without spin. Its barriers differed from our DFT code's by a mean 0.004 eV (0.6% of their mean size), and by at most 0.03."], "outcome": "The top is a saddle that was converged on DFT's forces, with a negative curvature along its mode. DFT relaxations from its two sides gave the structures before and after it. Those could stop at 0.05 eV/Å, so either may be a shelf and no true minimum.", "top_above_the_reactants_eV": {"rev-vdW-DF2": 0.81, "r²SCAN+rVV10": 0.77, "optB88-vdW": 0.89, "RPBE": 1.12, "range": "0.35 eV, 39% of their mean size (0.12 eV without RPBE)"}, "reaction_energy_eV": {"rev-vdW-DF2": -0.2, "r²SCAN+rVV10": -0.34, "optB88-vdW": -0.13, "RPBE": 0.12, "range": "0.46 eV, 233% of their mean size (0.21 eV without RPBE)", "signs": "differ, but only by RPBE's"}, "rates": {"about": "By transition-state theory, at kT/h over the highest in free energy of the top and the two sides, with no tunnelling, diffusion or count of equivalent paths. Where two fragments meet, a constant is per site, and is to be multiplied by both coverages. The adsorbate's atoms vibrate harmonically on a rigid slab, with imaginary modes and those under 50 cm⁻¹ raised to that, which understates the entropy of what is loosely bound.", "°C": [200, 300, 400], "forward": {"rev-vdW-DF2_zero_point_change_to_the_top_eV": -0.18, "rev-vdW-DF2_prefactor_over_the_top_at_300_°C_per_s": "2.3e+12", "log10_rate_constant_per_s": {"rev-vdW-DF2": [5.6, 6.9, 7.7], "r²SCAN+rVV10": [6.0, 7.2, 8.0], "optB88-vdW": [4.7, 6.1, 7.1], "RPBE": [2.3, 4.1, 5.4], "range": [3.7, 3.1, 2.6], "range_without_RPBE": [1.3, 1.1, 0.9]}}, "backward": {"rev-vdW-DF2_zero_point_change_to_the_top_eV": -0.13, "rev-vdW-DF2_prefactor_over_the_top_at_300_°C_per_s": "5.6e+12", "log10_rate_constant_per_s": {"rev-vdW-DF2": [3.4, 5.0, 6.2], "r²SCAN+rVV10": [2.3, 4.1, 5.4], "optB88-vdW": [3.3, 4.9, 6.1], "RPBE": [3.4, 5.1, 6.2], "range": [1.1, 1.0, 0.8], "range_without_RPBE": [1.1, 0.9, 0.8]}}}, "in_rev-vdW-DF2": {"apart": {"CCCHCHCHO*": "C to 3 Cu; O to 1 Cu", "O*": "O to 3 Cu", "CCCHCCHO*": "C to 3 Cu; C to 1 Cu; C to 2 Cu; O to 1 Cu", "OH*": "O to 3 Cu"}, "along_the_path": {"before": {"eV_against_the_top_on_the_structures_mesh": -0.55, "parting_C5–H6_Å": 1.1, "forming_H6–O10_Å": 2.51, "bonded": "C to 3 Cu; O to 1 Cu; O to 3 Cu"}, "top": {"eV_against_the_top_on_the_structures_mesh": 0.0, "parting_C5–H6_Å": 1.33, "forming_H6–O10_Å": 1.32, "bonded": "C to 3 Cu; C to 1 Cu; O to 1 Cu; O to 3 Cu"}, "after": {"eV_against_the_top_on_the_structures_mesh": -0.83, "parting_C5–H6_Å": 3.45, "forming_H6–O10_Å": 0.97, "bonded": "C to 3 Cu; C to 1 Cu; O to 1 Cu; O to 3 Cu"}}, "at_the_top": {"bonds_to_the_slab_Å": {"C1–Cu(s)": [1.89, 2.07, 2.16], "C5–Cu(s)": [2.12], "O9–Cu(s)": [2.07], "O10–Cu(s)": [1.94, 1.94, 2.07]}, "own_bonds_Å": {"C1–C2": 1.27, "C2–C3": 1.38, "C3–C5": 1.41, "C5–H6": 1.33, "C5–C7": 1.44, "C7–O9": 1.25}, "bader_charge_e": -1.66, "bader_charges_e": {"C1": -0.33, "C2": -0.32, "C3": 0.05, "C5": -0.28, "C7": 0.84, "O9": -1.1, "O10": -1.02}, "work_function_eV": {"clean": 5.02, "with_it": 4.49}, "d_band_centre_of_the_bonded_atoms_when_clean_eV": -2.44, "largest_move_of_a_slab_atom_Å": 0.14, "wavenumbers_cm-1": "1269i 91 103 144 191 207 220 247 293 305 336 341 379 411 517 553 630 787 924 1003 1062 1105 1199 1214 1327 1411 1510 1852 2864 2982", "structure_Å": "C1 0.00 0.00 1.41; C2 -0.11 1.02 2.16; C3 0.13 2.20 2.84; H4 0.60 2.13 3.84; C5 0.02 3.43 2.18; H6 -1.14 3.90 1.72; C7 0.71 4.53 2.80; H8 0.85 4.53 3.91; O9 1.19 5.51 2.18; O10 -2.23 4.49 1.25; Cu(s) 0.07 -1.36 0.09; Cu(s) -1.24 0.94 0.04; Cu(s) 1.39 0.92 0.02; Cu(s) 0.11 3.20 0.08; Cu(s) 1.37 5.41 0.11; Cu(s) -2.55 3.06 -0.02; Cu(s) -3.75 5.32 0.14; Cu(s) -1.18 5.48 -0.04"}}, "run_times": ["a search for a fragment's poses with the learned potential PET-MAD (73 atoms): 575 s on 16 vCPUs (AMD EPYC).", "a search for a step's saddles with the learned potential PET-MAD (74 atoms): 865 s on 16 vCPUs (AMD EPYC).", "rev-vdW-DF2 search for a saddle and its ends in our DFT code, with the learned potential PET-MAD choosing the steps, 2 runs (74 atoms): 724 to 798 s each on 16 vCPUs (AMD EPYC, Intel Xeon).", "rev-vdW-DF2 relaxation of a slab in our DFT code (64 atoms): 33 s on 16 vCPUs (AMD EPYC).", "rev-vdW-DF2 single point on a slab in our DFT code, with a search for lower electronic states, 3 runs (64 to 74 atoms): 61 to 341 s each on 16 vCPUs (AMD EPYC, Intel Xeon).", "r²SCAN+rVV10 single point on a slab in our DFT code, with a search for lower electronic states, 2 runs (64 to 74 atoms): 156 to 285 s each on 16 vCPUs (AMD EPYC).", "optB88-vdW single point on a slab in our DFT code, with a search for lower electronic states, 2 runs (64 to 74 atoms): 51 to 196 s each on 16 vCPUs (AMD EPYC, Intel Xeon).", "RPBE single point on a slab in our DFT code, with a search for lower electronic states, 2 runs (64 to 74 atoms): 42 to 307 s each on 16 vCPUs (AMD EPYC, Intel Xeon).", "searches for saddles and their ends with a learned potential, and not DFT (74 atoms): 15 s on one shared H100.", "rev-vdW-DF2 force constants of an adsorbate by finite differences in our DFT code, 2 runs (74 atoms): 1,012 to 1,600 s each on 16 vCPUs (Intel Xeon)."]}